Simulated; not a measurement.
{"formula": "Sr2Pt4Bi3Sb", "space_group": "P-4m2", "property": "optical response and colour of a metal", "method": {"name": "r²SCAN+rVV10", "program": "dft", "known_error": "In our tests on 21 metals, its reflectance near 633 nm missed the measured one by 4 percentage points in the median, but by 19 to 28 in copper, TiN and AuAl₂, and in an earlier test by 38 in VN."}, "notes": ["The spectrum is that of independent particles, without local fields or spin–orbit coupling. The free electrons' damping isn't calculated, but taken as 0.1 eV. The transitions between bands are smeared by 0.1 eV, and their lifetimes, which would smooth peaks and dips, are left out.", "A reflectance is a flat surface's at normal incidence, and the colour is that of its mirror reflection in daylight. They and ε are means over polarisations. The film is free-standing and has that mean ε, and the sunlight is AM1.5G. The sphere is far smaller than the wavelength, and a value for a range is a mean over photon energy.", "The lowest plasmon is taken as the first energy at which ε₁ rises through zero with an ε₂ under 2, or under 5 if that zero is sharp. The strongest peak of energy loss can lie far higher. Over 8 eV ε₁ often grazes zero, so the plasmon can be many eV wide, and another zero could have counted. Its energy hasn't been tested against measurement."], "values": {"unscreened_plasma_energy_of_free_electrons_eV": 3.79, "least_unscreened_plasma_energy_over_polarisations_eV": 2.06, "polarisation_of_plasmon_and_onset": "across c", "lowest_plasmon_eV": 12.08, "interband_onset_eV": null, "reflectance_percent": {"450 nm": 38, "550 nm": 51, "633 nm": 54, "650 nm": 54}, "permittivity_at_633_nm": {"ε1": -3.4, "ε2": 16}, "interband_ε2": {"0.5 eV": 75, "0.75 eV": 38, "1 eV": 25, "1.25 eV": 22, "1.5 eV": 18, "2 eV": 15, "3 eV": 9.5, "5 eV": 8.0}, "plasmonic_quality_−ε1/ε2_at_633_nm": 0.22, "colour_CIELAB": {"L*": 76, "a*": 0, "b*": 12, "C*": 12}, "sunlight_absorbed_by_an_opaque_piece_percent": 43, "daylight_through_a_10_nm_film_percent": 35, "width_of_hyperbolic_range_eV": 0.0, "absorption_of_a_small_sphere_in_water_um2_per_um3": {"400 to 700 nm": 22, "700 to 1350 nm": 7.0}, "mean_interband_ε2_from_800_to_2500_nm": 32}, "structure": {"cell": {"a": 4.847, "c": 10.555}, "sites": [["Sr", "2g", 0, 0.5, 0.2388], ["Pt", "1a", 0, 0, 0], ["Pt", "1b", 0.5, 0.5, 0], ["Pt", "2g", 0, 0.5, 0.6184], ["Bi", "1c", 0.5, 0.5, 0.5], ["Bi", "2g", 0, 0.5, 0.8746], ["Sb", "1d", 0, 0, 0.5]], "relaxed_in": "r²SCAN+rVV10", "starting_structure": "a calculated one from the Alexandria database"}, "ground_state": {"method": "r²SCAN+rVV10", "program": "dft", "energy_above_hull_meV_per_atom": 65, "magnetic_order": "none"}, "notes_on_the_results": {"notes": ["The free electrons' plasma energy is 3.79 eV (4.4 across c and 2.1 along c). The plasmon is given for light polarised across c, where the crystal conducts best. That polarisation's ε₁ first rises through zero at 2.80 eV, but with an ε₂ of 9.8 that is too damped to count as a plasmon. The lowest zero that is sharp, or has little loss, is the plasmon at 12.08 eV.", "Up to 8 eV, the mean ε₂ of the transitions between bands has a local peak of 9.1 at 4.5 eV. For light polarised across c, the ε₂ of the transitions between bands is already over 1 at 0.3 eV, the lowest energy that is looked at, so no onset is given. A clear window, in which it stays under 1 just above the plasmon, is looked for only where the plasmon lies under 5 eV.", "At 633 nm, depending on the polarisation, it reflects 56% across c and 50% along c, a contrast of 6 points.", "The absorption of a small sphere of it in water has no strong, clear peak between 0.5 and 5 eV, but rises to 55 μm² per μm³ by 5 eV. The sphere's plasmon needs ε₁ near −3.5 and a small ε₂.", "From 6.31 eV to 7.05 eV, ε₁ is negative for one polarisation and positive for another, and that is the widest of several such stretches. But to count as hyperbolic it has to be larger in size than ε₂ in both, and no such range is 0.05 eV wide. Within that stretch it comes nearest at 6.64 eV, where ε is −1.3 + 6.3i across c and 0.74 + 5.8i along c."]}, "run_times": {"this_property": ["r²SCAN+rVV10 single point with independent-particle optics (10 atoms, 256 k-points, 128-point k-mesh for the optics, 177 bands, k·p interpolation between the k-points): 2.4 min on 4 vCPUs (AMD EPYC)."]}}